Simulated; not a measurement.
{"formula": "La2MgPt3Sn4", "space_group": "P-4m2", "property": "relaxed structure and formation energy", "method": {"name": "r²SCAN", "program": "our DFT code", "known_error": "On alloys and other crystals with few anions or none in our tests, it missed measured formation enthalpies by 0.05 eV per atom and volumes by 1.5% on average. Its competing phases and elements may have used any of our builds. Put on one zero, their energies agreed within 0.13 meV per atom in nine of ten, but about one magnetic run in fifty ended in another state."}, "notes": ["A learned potential took the relaxation's first steps, and DFT finished it. No distortion of lower symmetry was looked for, except any that an order of spins or orbitals brings, so the crystal may be unstable against one.", "The values with spin–orbit coupling rest on a further run, with no atom moved. All the others leave it out. In our tests on six compounds, our DFT code and VASP differed by 0.01 eV per atom on average in the coupling's effect on the formation energy.", "The hull is built from a list of measured and predicted phases of these elements, in the same method. Most of those were relaxed by a learned potential and then loosely by DFT, which in a few left the potential's cell as it was.", "In our tests the cohesive energies of 22 transition metals missed by 0.4 eV per atom on average, and a compound carries its elements' errors in proportion.", "The states at the Fermi level are averaged over about 0.1 eV.", "A label such as Pt1 counts that element's sites, in the structure's order.", "The formation energy is relative to double hcp La, hcp Mg, fcc Pt and grey Sn.", "Our list of phases has no other structure of this formula, so none was compared.", "r²SCAN puts grey tin, the reference for Sn, about 0.1 eV per atom too far below white tin, the metal (against the real difference in Mehl et al., arXiv:2010.07168). So a metal's formation energy can be about 0.1 eV too high for each Sn atom, as our fit to measured intermetallics also finds, with a wide scatter. That changes its energy above the hull only where elemental Sn is a competing phase."], "structure": {"cell": {"a": 4.52, "c": 11.371}, "sites": [["La", "2g", 0, 0.5, 0.2542], ["Mg", "1a", 0, 0, 0], ["Pt", "1b", 0.5, 0.5, 0], ["Pt", "2g", 0, 0.5, 0.627], ["Sn", "1c", 0.5, 0.5, 0.5], ["Sn", "1d", 0, 0, 0.5], ["Sn", "2g", 0, 0.5, 0.8584]], "relaxed_in": "r²SCAN", "before_relaxation": {"source": "a calculated one from the Alexandria database", "space_group": "P-4m2", "cell": {"a": 4.526, "c": 11.515}, "sites": [["La", "2g", 0, 0.5, 0.2528], ["Mg", "1a", 0, 0, 0], ["Pt", "1b", 0.5, 0.5, 0], ["Pt", "2g", 0, 0.5, 0.6291], ["Sn", "1c", 0.5, 0.5, 0.5], ["Sn", "1d", 0, 0, 0.5], ["Sn", "2g", 0, 0.5, 0.8581]]}}, "values": {"formation_energy_eV_per_atom": -0.913, "energy_above_hull_meV_per_atom": 34, "cohesive_energy_eV_per_atom": 4.88, "band_gap_eV": 0.0, "states_at_fermi_level_per_eV_per_atom": 0.36, "unenhanced_sommerfeld_coefficient_mJ_per_K2_per_mol_of_atoms": 0.85, "density_g_per_cm3": 9.74, "volume_Å3_per_atom": 23.23, "magnetic_order": "none", "formation_energy_with_spin_orbit_eV_per_atom": -0.898, "band_gap_with_spin_orbit_eV": 0.0, "states_at_fermi_level_with_spin_orbit_per_eV_per_atom": 0.37, "dimensions_of_bonding": 3, "is_polar": false, "nearest_neighbours_Å": {"Pt–Sn": 2.63, "Mg–Sn": 2.77, "La–Sn": 3.44}, "neighbours": {"La": "8 Sn (4 at 3.44 and 4 at 3.59 Å), 6 Pt (4 at 3.47 and 2 at 3.67 Å) and 2 Mg at 3.67 Å", "Mg": "4 Sn at 2.77 Å, 4 Pt at 3.20 Å and 4 La at 3.67 Å", "Pt1": "4 Sn at 2.77 Å, 4 Mg at 3.20 Å and 4 La at 3.67 Å", "Pt2": "5 Sn (1 at 2.63 and 4 at 2.68 Å) and 4 La at 3.47 Å", "Sn1 and Sn2": "4 Pt at 2.68 Å, 4 Sn at 3.20 Å and 4 La at 3.59 Å [distorted cuboctahedron]", "Sn3": "3 Pt (1 at 2.63 and 2 at 2.77 Å), 2 Mg at 2.77 Å and 4 La at 3.44 Å"}, "lowest_mixture_of_other_formulas": [{"formula": "LaPtSn2", "space_group": "Immm", "share_of_atoms": 0.4, "formation_energy_eV_per_atom": -0.95, "structure_is_from": "Alexandria"}, {"formula": "LaPtSn", "space_group": "P-62m", "share_of_atoms": 0.3, "formation_energy_eV_per_atom": -1.159, "structure_is_from": "the Materials Project"}, {"formula": "MgPtSn", "space_group": "F-43m", "share_of_atoms": 0.3, "formation_energy_eV_per_atom": -0.731, "structure_is_from": "OQMD"}], "energy_above_that_mixture_meV_per_atom": 34}, "notes_on_the_results": {"notes": ["No lower state came from starting with parallel or opposed spins."]}, "run_times": {"relaxation_and_ground_state": ["The learned potential PET-MAD, first guess at the structure, which DFT may not use (10 atoms): 12 s on 4 vCPUs (AMD EPYC).", "Our DFT code, r²SCAN single point, 9 runs: from 7 s (10 atoms, 128 k-points, light settings) to 47 s (20 atoms, 64 k-points, spin-polarised, light settings) on 4 vCPUs, summing to 3.1 min.", "Our DFT code, r²SCAN single point, 2 runs (20 atoms, 64 k-points, spin-polarised, light settings): 14 to 19 s each on 16 vCPUs (AMD EPYC).", "Our DFT code, r²SCAN relaxation (10 atoms, 196 k-points, 5 steps): 13 s on 16 vCPUs (AMD EPYC).", "Our DFT code, r²SCAN single point with band energies (10 atoms, 196 k-points, bands at 111 k-points): 17 s on 16 vCPUs (AMD EPYC).", "Our DFT code, r²SCAN single point with density of states (10 atoms, 147 k-points, 1,176-point k-mesh for the density of states): 15 s on 16 vCPUs (AMD EPYC).", "Our DFT code, r²SCAN+SOC single point with density of states (10 atoms, 147 k-points, 1,176-point k-mesh for the density of states): 48 s on 16 vCPUs (AMD EPYC).", "Together these used 47 vCPU-minutes."]}}